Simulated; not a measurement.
{"formula": "CuMgIn4S8", "space_group": "R3m", "property": "Bader charges", "method": {"name": "r²SCAN, with Bader's analysis of the density", "program": "our DFT code", "known_error": "In our tests on over 100 crystals, our DFT code's and VASP's mean charges of an element differed by 0.01 e in the median, and by about 0.3 e at most, in perchlorates, where our DFT code's match a calculation with all the electrons."}, "notes": ["Sites are numbered by element in the order of the structure's list, and are given only where an element's atoms differ by 0.05 e or more.", "A Bader charge is not an oxidation state: in a salt it's usually smaller, and in an alloy it also counts how the atoms share the space.", "Our own script averages the atoms' charges, and gives any maximum of the density on a bond between two like atoms of a non-metal or metalloid to those atoms.", "Electrons between the atoms, as in an electride, count as an atom's unless the density has a maximum there.", "The remaining notes are on the crystal's structure and ground state.", "r²SCAN can give a metal moments that are too large, or that the real one lacks, and can choose the wrong order."], "structure": {"cell": {"a": 7.565, "c": 18.306}, "sites": [["Cu", "3a", 0, 0, 0], ["Mg", "3a", 0, 0, 0.3751], ["In", "3a", 0, 0, 0.7606], ["In", "9b", 0.1616, 0.8384, 0.2148], ["S", "3a", 0, 0, 0.1294], ["S", "3a", 0, 0, 0.6238], ["S", "9b", 0.1526, 0.8474, 0.4644], ["S", "9b", 0.1702, 0.8298, 0.9628]], "relaxed_in": "r²SCAN", "starting_structure": "a calculated one from the Alexandria database"}, "values": {"mean_charges_e": {"Cu": 0.71, "Mg": 1.7, "In": 1.44, "S": -1.02}, "charges_of_unlike_sites_e": {"S1": -0.91, "S2": -0.98, "S3": -1.06, "S4": -1.03}, "mean_basin_volumes_Å3": {"Cu": 14.7, "Mg": 5.6, "In": 15.9, "S": 27.3}}, "ground_state": {"method": "r²SCAN", "program": "our DFT code", "energy_above_hull_meV_per_atom": 48, "magnetic_order": "ferromagnetic"}, "notes_on_the_results": {"notes": ["The remaining notes are on the crystal's structure and ground state.", "The ground state's Fermi level lies about 0.2 eV below a gap of about 1.0 eV, with 1 hole between them for every 14 atoms."]}, "run_times": {"this_property": ["Our DFT code, r²SCAN single point with Bader charges (14 atoms, 400 k-points, spin-polarised): 52 s on 16 vCPUs (AMD EPYC)."]}}